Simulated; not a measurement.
{"formula": "C16H18NPS2", "space_group": "P-1", "property": "band gap", "method": {"name": "HSE06, without phonons or spin–orbit coupling, but for the values that name the coupling", "program": "dft", "known_error": ""}, "notes": ["HSE06's band edges were sought on its k-mesh, at points where the ground state's bands lie at or near their edges, and where its own levels pointed to a narrower gap. So a place that symmetry doesn't fix is usually taken from those bands, and is only rough.", "Coordinates of k are in the reciprocal axes of the conventional cell."], "structure": {"cell": {"a": 8.564, "b": 9.007, "c": 11.511, "alpha": 87.79, "beta": 78.54, "gamma": 63.53}, "sites": [["C", "2i", 0.0038, 0.2758, 0.4177], ["C", "2i", 0.0205, 0.6737, 0.4535], ["C", "2i", 0.158, 0.1041, 0.3813], ["C", "2i", 0.1816, 0.5581, 0.1397], ["C", "2i", 0.1916, 0.7083, 0.134], ["C", "2i", 0.211, 0.7114, 0.7031], ["C", "2i", 0.2637, 0.2157, 0.8947], ["C", "2i", 0.2745, 0.2118, 0.7726], ["C", "2i", 0.2984, 0.0713, 0.9554], ["C", "2i", 0.3028, 0.4239, 0.1891], ["C", "2i", 0.3237, 0.7237, 0.1782], ["C", "2i", 0.325, 0.0631, 0.7103], ["C", "2i", 0.346, 0.9225, 0.8943], ["C", "2i", 0.3617, 0.9181, 0.7711], ["C", "2i", 0.4355, 0.4396, 0.2336], ["C", "2i", 0.4445, 0.5905, 0.2289], ["H", "2i", 0.0264, 0.3663, 0.3593], ["H", "2i", 0.0408, 0.7647, 0.3948], ["H", "2i", 0.0991, 0.3323, 0.5599], ["H", "2i", 0.0783, 0.5452, 0.1065], ["H", "2i", 0.0966, 0.8125, 0.0949], ["H", "2i", 0.1346, 0.5526, 0.4286], ["H", "2i", 0.1381, 0.0111, 0.4378], ["H", "2i", 0.1694, 0.0695, 0.2892], ["H", "2i", 0.2532, 0.7207, 0.5274], ["H", "2i", 0.2284, 0.3316, 0.9422], ["H", "2i", 0.2823, 0.1035, 0.3915], ["H", "2i", 0.2428, 0.3253, 0.7259], ["H", "2i", 0.2882, 0.0751, 0.0507], ["H", "2i", 0.2927, 0.3078, 0.1935], ["H", "2i", 0.3341, 0.8395, 0.1737], ["H", "2i", 0.339, 0.0584, 0.6146], ["H", "2i", 0.3723, 0.8103, 0.9416], ["H", "2i", 0.4546, 0.3957, 0.7356], ["P", "2i", 0.4246, 0.7271, 0.6877], ["N", "2i", 0.1626, 0.7202, 0.6003], ["S", "2i", 0.1018, 0.6982, 0.836], ["S", "2i", 0.4698, 0.2748, 0.4806]], "relaxed_in": "r²SCAN+rVV10", "starting_structure": "a measured one from the Crystallography Open Database"}, "values": {"band_gap_eV": 3.5, "gap_type": "indirect, but nearly direct", "valence_top_at": "zone-boundary point k = (0.5, 0.5, 0)", "conduction_bottom_at": "zone-boundary point k = (0.5, 0, 0)", "least_direct_gap_eV": 3.52, "least_direct_gap_at": "near k = (0.48, 0.25, 0.08)", "band_gap_with_spin_orbit_eV": 3.5}, "ground_state": {"method": "r²SCAN+rVV10", "program": "dft", "energy_above_hull_meV_per_atom": 148, "band_gap_eV": 2.66, "magnetic_order": "none"}, "notes_on_the_results": {"notes": ["Spin–orbit coupling doesn't change the gap in r²SCAN on this structure, and so is taken not to change HSE06's."]}, "run_times": {"this_property": ["HSE06 single point with band energies (76 atoms, 12 k-points, bands at 7 k-points): 34 s on 32 vCPUs (AMD EPYC).", "r²SCAN single point, 2 runs (76 atoms): 10 s (18 k-points) and 25 s (60 k-points) on 16 vCPUs (AMD EPYC).", "r²SCAN single point with band energies, 3 runs (76 atoms, 18 k-points): from 17 s (bands at 30 k-points) to 52 s (bands at 96 k-points) on 16 vCPUs (AMD EPYC), summing to 1.8 min.", "r²SCAN+SOC single point with band energies (76 atoms, 18 k-points, with a search for the band edges over many further k-points): 31 s on 16 vCPUs (AMD EPYC).", "Together these used 65 vCPU-minutes.", "Of these, the runs added for a study of the band edges with spin–orbit coupling (methods run: r²SCAN, r²SCAN+SOC) used 47 vCPU-minutes.", "A calculation may also rest on runs that weren't added for it."]}}